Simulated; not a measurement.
{"formula": "Pb4FeSb6S14", "space_group": "P2_1/c", "property": "the elastic constants, and the bulk, shear and Young's moduli", "method": {"name": "small strains, starting from the crystal as relaxed in r²SCAN+D4", "program": "our DFT code", "run_in": "r²SCAN+D4", "as_run": ["Our DFT code strained the relaxed crystal, in r²SCAN+D4."], "in_general": "The cell is strained slightly along each independent direction, its atoms are relaxed, and the elastic constants are read from the stresses, in the ground state's own method and magnetic order. The moduli are Hill's means for a dense polycrystal at 0 K. They say how a perfect crystal gives at first, and nothing of when it yields or breaks. Our DFT code, VASP or ABINIT gives the forces and stresses, and our own scripts fit the constants to them. Outside our DFT code they also relax the atoms, and they correct VASP's stress for its cutoff."}, "notes": ["Our DFT code strained the relaxed crystal, in r²SCAN+D4."], "structure": {"cell": {"a": 4.058, "b": 19.207, "c": 15.644, "beta": 91.95}, "sites": [["Pb", "4e", 0.0366, 0.1388, 0.1783], ["Pb", "4e", 0.0653, 0.2422, 0.4211], ["Fe", "2a", 0, 0, 0], ["Sb", "4e", 0.3667, 0.6599, 0.8729], ["Sb", "4e", 0.3668, 0.552, 0.104], ["Sb", "4e", 0.3971, 0.0601, 0.8174], ["S", "4e", 0.0135, 0.6033, 0.5815], ["S", "4e", 0.0284, 0.0064, 0.2844], ["S", "4e", 0.0525, 0.1039, 0.5007], ["S", "4e", 0.0951, 0.2025, 0.7202], ["S", "4e", 0.4197, 0.7305, 0.4518], ["S", "4e", 0.4436, 0.6604, 0.1857], ["S", "4e", 0.4757, 0.5443, 0.4063]], "relaxed_in": "r²SCAN+D4", "starting_structure": "a measured one from the Crystallography Open Database"}, "values": {"bulk_modulus_in_GPa": 34, "shear_modulus_in_GPa": 17, "Young's_modulus_in_GPa": 43}, "notes_on_the_results": {"notes": ["Elastic constants in GPa (atoms relaxed under strains of about 1%, x along a and y in the plane of a and b): C₁₁ = 51.4, C₁₂ = 20.8, C₁₃ = 30.2, C₂₂ = 57.0, C₂₃ = 22.1, C₃₃ = 56.7, C₄₄ = 22.8, C₅₅ = 22.7, C₆₆ = 11.7, C₁₅ = 6.0, C₂₅ = 2.2, C₃₅ = 0.3, C₄₆ = −0.4.", "A polycrystal, by Hill's mean: bulk modulus 34.3 GPa, shear modulus 16.7 GPa, Young's modulus 43.1 GPa, Poisson's ratio 0.29.", "A scan of these strained cells with the program dftd4 found no sharp step in D4."]}, "run_times": {"this_calculation": ["Our DFT code, r²SCAN+D4 relaxation in a fixed cell for the elastic constants, 9 runs (50 atoms, 56 k-points, spin-polarised): from 17 min (7 steps) to 36 min (6 steps) on 16 vCPUs, summing to 3.7 h.", "Our DFT code, r²SCAN+D4 single point for the elastic constants (50 atoms, 56 k-points, spin-polarised): 2.0 min on 16 vCPUs (AMD EPYC).", "dftd4, D4 dispersion coefficients under strain (50 atoms): 2 s on 4 vCPUs (AMD EPYC).", "Together these used 59 vCPU-hours."]}}